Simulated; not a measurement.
{"formula": "Te", "space_group": "P3_121", "property": "a dopant's or impurity's charge states, levels and formation energy", "of": {"defect": "N on Te's site"}, "series": ["Guests on Te's site in Te (P3_121)", "N on Te's site in different crystals"], "results": {"r²SCAN+rVV10": {"method": {"name": "r²SCAN+rVV10 supercell at one k-point, searched from several starting structures in PBEsol, corrected for its size, and set against HSE06's band edges, with the energies of the states that are stable or nearly so from a larger supercell of 117 atoms at four k-points", "program": "VASP 6.6.1 for the supercells and the alignment of the band edges, and our DFT code for the host's permittivities, gap in HSE06 and competing phases, with our own scripts for the search, the relaxations and the size correction", "known_error": "As it's run here, 23 levels of single acceptors were 0.20 eV from measured ones on average, or 48% of their mean depth, and mostly too deep. It gave no value for 1 more, which may be the harder ones. For impurities of all sorts it missed our pass mark in Ge, since it lacked over a fifth of the levels and it often mistook the change from one guest to another: 29 levels were 24% of the gap off on average, and mostly too high. The tests of the method as it's run here weren't blind: the calculation, and our rules for which values count, were refined after results on those cases had been seen, though nothing was fitted to them. With earlier builds and no larger supercell, a blind test missed our pass mark on 15 acceptors, whose depths were 0.20 eV from measured ones on average (75% of the mean depth), and mostly too large. Formation energies were checked only for 8 interstitial 3d metals in Si, and were 0.43 eV (16%) from measured ones on average, and mostly too low.", "formation_energies": "They are VASP's, all raised by 0.18 eV, which is our DFT code's difference from it on single points at a charge of −1, each with its own elements. That is because VASP's PAW files here are lighter."}, "values": {"host_band_gap_in_HSE06_eV": 0.61, "stable_charges": [0, -1], "transition_levels": [{"charges": "0/-1", "rests_on": "a hydrogen-like model with r²SCAN's band mass", "above_valence_band_eV": 0.0, "below_conduction_band_eV": 0.61, "kind": "shallow acceptor"}], "formation_energy_with_fermi_level_at_valence_band_top_eV": {"+1": 4.15, "0": 4.09, "-1": 4.09}, "formation_energy_with_fermi_level_in_mid_gap_eV": 3.78, "growth_for_these_energies": {"favours_the_defect": "most", "chemical_potentials_from_elements_at_0_K_eV": {"N": -1.03, "Te": 0.0}, "in_equilibrium_with": ["N₂ gas at 1000 K and 1 bar"]}}, "bader_charges": {"method": "Bader's partition of r²SCAN+rVV10's density in our DFT code, on VASP's structures and spins, in units of e. They are usually much smaller than formal charges.", "by_the_cell's_charge": {"−1": {"guest": -1.19, "atom_that_it_replaces": 0.02, "nearest_neighbours": [{"element": "Te", "count": 2, "mean_charge": 0.51, "in_the_perfect_crystal": -0.01}]}}}, "second_code": {"method": "Our DFT code repeated the stable states in r²SCAN+rVV10 as single points on VASP's structures and spins, with its own PAW files and its own energies of the elements. It then searched each for a lower electronic state, with the spin free and the atoms held. The structures, the band edges, any change in a larger supercell and any hydrogen-like estimate are taken from the first calculation, so those aren't checked.", "formation_energy_from_the_elements_in_mid_gap": {"VASP_eV": 2.58, "dft_eV": 2.75, "difference_as_percent": 6.8}, "search_by_charge": {"−1": "It found no state more than 0.05 eV lower."}}}, "HSE06": {"method": {"name": "HSE06 supercell at one k-point, with the atoms relaxed from where r²SCAN+rVV10 left them after a search in PBEsol, and corrected for its size, with r²SCAN+rVV10's changes of energy in a larger supercell of 117 atoms at four k-points", "program": "Our DFT code, after the semilocal runs in VASP 6.6.1, with our own scripts for the search, the relaxations and the size correction", "known_error": "As it's run here, 22 levels of single acceptors were 0.12 eV from measured ones on average, or 29% of their mean depth. It gave no value for 2 more, which may be the harder ones. For impurities of all sorts it missed our pass mark in Ge, since it lacked over a fifth of the levels and it often mistook the change from one guest to another: 30 levels were 24% of the gap off on average, and mostly too high. The tests of the method as it's run here weren't blind: the calculation, and our rules for which values count, were refined after results on those cases had been seen, though nothing was fitted to them."}, "values": {"host_band_gap_eV": 0.61, "stable_charges": [0, -1], "transition_levels": [{"charges": "0/-1", "above_valence_band_eV": 0.11, "below_conduction_band_eV": 0.5, "doubt": "Its hole may be widely spread, which in so small a cell makes it too deep"}]}}, "DD-RSH-CAM": {"method": {"name": "DD-RSH-CAM supercell at one k-point, with the atoms relaxed from where r²SCAN+rVV10 left them after a search in PBEsol, and corrected for its size, with r²SCAN+rVV10's changes of energy in a larger supercell of 117 atoms at four k-points", "program": "Our DFT code, after the semilocal runs in VASP 6.6.1, with our own scripts for the search, the relaxations and the size correction", "known_error": "As it's run here, 20 levels of single acceptors were 0.53 eV from measured ones on average, or 122% of their mean depth, and mostly too deep. We count that as a miss. It gave no value for 4 more, which may be the harder ones. For impurities of all sorts it missed our pass mark in Ge, since it lacked over a fifth of the levels and it often mistook the change from one guest to another: 30 levels were 23% of the gap off on average, and mostly too high. The tests of the method as it's run here weren't blind: the calculation, and our rules for which values count, were refined after results on those cases had been seen, though nothing was fitted to them."}, "values": {"host_band_gap_eV": 0.41, "stable_charges": [0, -1], "transition_levels": [{"charges": "0/-1", "rests_on": "a hydrogen-like model with r²SCAN's band mass", "above_valence_band_eV": 0.0, "below_conduction_band_eV": 0.41, "kind": "shallow acceptor"}]}}}, "agreement": "The functionals r²SCAN+rVV10, HSE06 and DD-RSH-CAM agree that this defect can turn negative (an acceptor level), and that it is stable at a charge of 0 and −1. A level counts here however deep it is, and needn't dope the crystal. The one level that can be compared is (0/−1): r²SCAN+rVV10, HSE06 and DD-RSH-CAM put it 0%, 18% and 0% of the way up their gaps, and differ by 18% of the gap. In r²SCAN+rVV10 and DD-RSH-CAM it is taken as shallow, with a hydrogen-like model's depth. These results aren't independent: the hybrids start from r²SCAN+rVV10's structures and spins, or from each other's, and try no other charge, and r²SCAN+rVV10 takes HSE06's band edges.", "formation_energy_from_the_elements_in_mid_gap": {"about": "The guest comes from its element at 0 K, and any atom that it replaces returns to its own, so no compound limits their chemical potentials. The Fermi level is in the middle of HSE06's gap, and each method has its own lowest charge there. The elements have r²SCAN's structures and magnetic orders in each method, but for weak moments and moves worth under 0.05 eV, and any change that r²SCAN found in a larger supercell is added in each. Unless it's noted otherwise, the r²SCAN and rev-vdW-DF2 values are VASP's, shifted by our DFT code's difference from it on single points in r²SCAN. The HSE06 value comes from the same code and supercells as its levels, with no dispersion forces. The rev-vdW-DF2 value comes from single points in VASP on r²SCAN's structures and spins, at each charge within 0.5 eV of the lowest in r²SCAN. HSE06's and rev-vdW-DF2's formation energies haven't been checked against measurements.", "r²SCAN+rVV10": {"program": "VASP, shifted towards our DFT code", "charge": -1, "energy_eV": 2.75}, "HSE06": {"program": "our DFT code", "charge": -1, "energy_eV": 3.04, "by_charge_with_fermi_level_at_valence_band_top_eV": {"0": 3.23, "−1": 3.35}}, "rev-vdW-DF2": {"program": "VASP, shifted towards our DFT code", "charge": -1, "energy_eV": 2.71}, "agreement": {"on_the_sign": "they agree", "spread_eV": 0.33, "spread_as_percent_of_the_mean_size": 12}}, "explaining_quantities": {"about": "These are for the first supercell, and the charges that came out stable, except those whose energy is only an estimate. Each functional relaxes from the last one's structure, and stops once it's predicted to gain under 8 meV more (16 in r²SCAN, after its first step), so distances may be a few hundredths of an Å off its own minimum, or still the last one's. One k-point can split bonds that should be equal, by as much as 6% for a soft centre in a narrow gap, and so a splitting of that size doesn't show a real distortion. A guest's move off its site may be false too. Orbitals are Kohn–Sham ones at the supercell's one k-point, which misses the band edges, and count from that functional's own valence-band top with no correction for the cell's charge, so they aren't transition levels. The nearest atoms needn't all be bonded.", "host_band_edges_on_r²SCAN+rVV10's_structure_with_the_mean_potentials_aligned": {"r²SCAN+rVV10": {"valence_band_top_eV": 0.0, "conduction_band_bottom_eV": 0.29}, "HSE06": {"valence_band_top_eV": -0.22, "conduction_band_bottom_eV": 0.39}}, "host_static_permittivity_in_r²SCAN_principal_values": [36.9, 36.9, 52.2], "r²SCAN+rVV10": {"moments_and_shares": "within VASP's atomic spheres", "nearest_atoms_of_the_replaced_atom_Å": {"Te": [2.82, 2.87, 3.46, 3.48, 3.5, 3.51]}, "by_charge": {"-1": {"nearest_atoms_Å": {"Te": [2.0, 2.01, 3.57, 3.68, 3.72, 3.98]}, "guest_off_its_site_Å": 0.65, "largest_move_of_a_host_atom_Å": 0.55, "the_cell's_moment_μB": 0, "highest_filled_orbital": {"eV": -0.13, "percent_on_the_guest": 10}, "lowest_empty_orbital": {"eV": 0.68, "percent_on_the_guest": 1}}}}, "HSE06": {"moments_and_shares": "Hirshfeld's and Voronoi's, in our DFT code", "nearest_atoms_of_the_replaced_atom_Å": {"Te": [2.79, 2.83]}, "by_charge": {"0": {"nearest_atoms_Å": {"Te": [1.95, 1.95]}, "guest_off_its_site_Å": 0.87, "largest_move_of_a_host_atom_Å": 0.46, "the_cell's_moment_μB": 1, "moment_on_the_guest_μB": 0.25, "highest_filled_orbital": {"eV": -0.27, "percent_on_the_guest": 4}, "lowest_empty_orbital": {"eV": 0.4, "percent_on_the_guest": 18}}, "-1": {"nearest_atoms_Å": {"Te": [1.98, 1.99]}, "guest_off_its_site_Å": 0.64, "largest_move_of_a_host_atom_Å": 0.54, "the_cell's_moment_μB": 0, "highest_filled_orbital": {"eV": -0.1, "percent_on_the_guest": 9}, "lowest_empty_orbital": {"eV": 1.18, "percent_on_the_guest": 1}}}}, "DD-RSH-CAM": {"moments_and_shares": "Hirshfeld's and Voronoi's, in our DFT code", "nearest_atoms_of_the_replaced_atom_Å": {"Te": [2.81, 2.86, 3.47, 3.49, 3.51, 3.51]}, "by_charge": {"-1": {"nearest_atoms_Å": {"Te": [1.99, 2.0, 3.59, 3.72, 3.72, 4.04]}, "guest_off_its_site_Å": 0.65, "largest_move_of_a_host_atom_Å": 0.55, "the_cell's_moment_μB": 0, "highest_filled_orbital": {"eV": -0.15, "percent_on_the_guest": 7}, "lowest_empty_orbital": {"eV": 0.88, "percent_on_the_guest": 1}}}}}, "structure": {"host": {"relaxed_in": "r²SCAN+rVV10", "relaxed_by": "our DFT code", "cell": {"a": 4.472, "c": 5.946}, "sites": [["Te", "3a", 0.2642, 0, "1/3"]], "starting_structure": "a measured one from the Crystallography Open Database"}, "defect_in_r²SCAN+rVV10": {"supercell_vectors_Å": [[-13.417, 0.0, 0.0], [-6.708, -11.619, 0.0], [-6.708, 3.873, 11.891]], "the_16_nearest_atoms_from_the_guest_by_charge_Å": {"-1": [["Te", -1.01, 0.79, 1.53], ["Te", -0.94, -0.89, -1.54], ["Te", 1.08, 2.76, -1.99], ["Te", 1.12, -2.92, 1.94], ["Te", -3.72, -0.08, -0.02], ["Te", 3.38, 0.94, 1.88], ["Te", 3.31, -1.09, -1.94], ["Te", -1.58, 3.84, -0.03], ["Te", -1.18, 1.06, -3.94], ["Te", -1.23, -1.2, 3.88], ["Te", -1.6, -3.96, 0.0], ["Te", 2.88, 3.8, -0.03], ["Te", -3.38, 2.74, -1.99], ["Te", 1.08, 2.67, 3.89], ["Te", -3.37, -2.93, 1.93], ["Te", 2.89, -3.94, 0.0]]}}}, "notes": {"on all the methods": ["Charges from +1 to −1 were calculated, in a supercell of 54 atoms whose images lie 13.4 Å apart. There, at one mean-value k-point, away from Γ, VASP relaxed 52 defect structures with PBEsol, and then, with r²SCAN+rVV10, the best at each charge that the defect held. A relaxation stops, often at its first step in the second functional, once it is predicted to gain under 4 meV more in the first or 8 meV in the second (16 after its first step), and that gain is counted. One that runs out of steps may have up to 50 meV left. The size correction (after Kumagai and Oba) uses a static permittivity of 37 to 52 by axis. Across a direct gap of only 0.37 eV that permittivity may be too large, and so the correction too small. It may also be unconverged. Of the structures in PBEsol, 36 began from random distortions, at charges of +1, 0 and −1, and one of these came to no usable end. Where PBEsol left other forms near the best there, the lowest few were relaxed in r²SCAN+rVV10 too. Last, four in PBEsol began from the best structure of a nearby charge. That stage found no clearly lower state that is counted.", "Only the nearest neighbours are listed, so longer bonds may be left out.", "Every value leaves out spin–orbit coupling, which in r²SCAN+rVV10 narrows the host's gap by 0.18 eV (56%).", "The host was relaxed with its symmetry kept. On a coarser k-mesh that both codes took, VASP's gap with the supercell's PAW files differs from our DFT code's in HSE06 by −0.056 eV (−9.1%), and in DD-RSH-CAM by −0.037 eV (−9.0%). The conduction-band bottom is set by our DFT code's gap, so depths below it from VASP's cells would change by as much against VASP's own.", "DD-RSH-CAM's share of exact exchange comes from the electronic permittivity in r²SCAN, and wasn't made self-consistent. Fitted to the screening in the random-phase approximation on r²SCAN's bands, its inverse range is 1.17 Å⁻¹.", "Spin–orbit coupling closes the host's gap in r²SCAN, or nearly does, and may invert its bands, so that gap's change may understate how far the edges move.", "The search can still miss a lower structure. In 91 settled defects of a random sample, twelve further random starting structures at each charge that they held lowered the least energy at some Fermi level by over 0.1 eV in 11, in r²SCAN's first supercell. The median of those falls was 0.4 eV (17% of the gap), and the largest 1.9 eV. Counting unstable charges too, 27 of 424 states fell by over 0.1 eV. This record's values include no such further random structures.", "To scale any error here, 0.1 eV is 16% of this crystal's gap in HSE06. The tests and other runs of ours that the methods' notes cite mostly used earlier builds of the programs."], "on r²SCAN+rVV10": ["Aligned by the mean electrostatic potential, HSE06's valence-band top lies 0.22 eV below r²SCAN+rVV10's, and its conduction-band bottom 0.10 eV above r²SCAN+rVV10's, whose gap is 0.29 eV with the supercell's settings. Unless it is said below, a deep level stays put while those edges move, so its depth changes by that edge's shift.", "With r²SCAN+rVV10, VASP also relaxed the states that are stable or nearly so in a larger supercell, of 117 atoms whose images lie 17.2 Å apart, and corrected them likewise. That changed their energies by −0.09 eV at +1, −0.08 eV at 0 and −0.09 eV at −1. In that cell they and the perfect crystal were last relaxed with four k-points in place of one, which by itself changed their energies by up to 0.02 eV, except that a state with a trapped or a widely spread carrier kept one, and takes that change from a state without it. The results include those changes, while the structures are the first cell's. Any other charge takes the change of the nearest one that was repeated. Counting from the valence-band top, the first cell alone gave (0/−1) shallow, under 0.01 eV from the valence-band top by a hydrogen-like model.", "The level (0/−1) is shallow: no deeper state of its hole was found by a search that began in PBEsol, and a hydrogen-like model with a calculated band mass of 0.23 free-electron masses binds it by under 0.01 eV. No positive state was found to be stable in the gap (though the crossing (+1/−1) lies only 0.03 eV inside the valence band).", "At a charge of −1, it has 2 Te at 2.00 Å, where Te had 2 Te at 2.85 Å, and lies 0.6 Å off the site.", "At a charge of +1 it or the atoms near it can rearrange, but the best such structure that was found misses being stable by 0.06 eV where it comes nearest: it has 2 Te at 1.99 to 2.03 Å, where Te had 2 Te at 2.85 Å (of which 1 Te is now 4.66 Å away), and lies 1.3 Å off the site, and one Te atom has moved 0.8 Å towards the defect's site.", "N₂ is taken as no richer than at 1000 K and 1 bar, and all else is at 0 K.", "The chemical potentials rest on energies at 0 K in r²SCAN+rVV10, by our DFT code, of the elements, the host and any competing phases, each relaxed within its symmetry and searched for lower magnetic states in small cells. Those phases were picked from lists of known and predicted crystals by earlier calculations and learned potentials' estimates, so one may have been missed. Unmeasured cells that seem to be only the host with a little of the guest weren't counted."], "on HSE06": ["Our DFT code then relaxed the perfect cell and three of the defect's structures in HSE06, on the same lattice but without dispersion forces. The perfect cell's atoms moved by up to 0.04 Å, which gained 0.23 eV, and the defect's structures were given the same moves beforehand. The valence-band top and the gap of 0.61 eV are HSE06's by our DFT code for the crystal's own cell, whose atoms were relaxed likewise, but on a k-mesh and with its symmetry kept. That hardly changed the gap.", "A carrier that is widely spread in r²SCAN isn't shown to be localised in the hybrid. In so small a cell such a hole's exchange with itself and the size correction tend to make its level too deep, and it may really be shallow.", "At each structure's end our DFT code searched for a lower electronic state, with the net spin free. The atoms were held in that search, so it can miss a state that is lower only once they have moved. For the states that count it found none more than 0.03 eV lower.", "With r²SCAN+rVV10, VASP also relaxed the states that are stable or nearly so in a larger supercell, of 117 atoms whose images lie 17.2 Å apart, and corrected them likewise. That changed their energies by −0.09 eV at +1, −0.08 eV at 0 and −0.09 eV at −1. In that cell they and the perfect crystal were last relaxed with four k-points in place of one, which by itself changed their energies by up to 0.02 eV, except that a state with a trapped or a widely spread carrier kept one, and takes that change from a state without it. HSE06 wasn't run in that cell, and its energies at those charges are given the same changes. Any other charge takes the change of the nearest one that was repeated.", "As the Fermi level rises through the gap, the defect's charge goes from 0 to −1. (0/−1) lies 0.11 eV above the valence-band top and 0.50 eV below the conduction-band bottom. No positive state was found to be stable in the gap (though the crossing (+1/0) lies only 0.12 eV inside the valence band).", "Counting from the valence-band top, the study from r²SCAN+rVV10's energies, in the same gap, has (0/−1) shallow, under 0.01 eV from the valence-band top by a hydrogen-like model.", "At a charge of −1, it has 2 Te at 1.99 Å, where Te had 2 Te at 2.81 Å, and lies 0.6 Å off the site. At a charge of 0, with one unpaired electron and 67% of the atoms' spin on one N and two Te, it has 2 Te at 1.95 Å, where Te had 2 Te at 2.81 Å, and lies 0.9 Å off the site.", "At a charge of +1 it can rearrange, but the best such structure that was found misses being stable by 0.12 eV where it comes nearest: it has 2 Te at 1.98 Å, where Te had 2 Te at 2.81 Å (of which 1 Te is now 4.78 Å away), and lies 1.4 Å off the site, and one Te atom has moved 0.8 Å towards the defect's site.", "The defect's own relaxation in HSE06 gained 0.11 eV at +1, 0.04 eV at 0 and 0.04 eV at −1."], "on DD-RSH-CAM": ["Our DFT code then relaxed the perfect cell and three of the defect's structures in DD-RSH-CAM, on the same lattice but without dispersion forces. The perfect cell's atoms moved by up to 0.01 Å, which gained 0.03 eV, and the defect's structures were given the same moves beforehand. The valence-band top and the gap of 0.41 eV are DD-RSH-CAM's by our DFT code for the crystal's own cell, whose atoms were relaxed likewise, but on a k-mesh and with its symmetry kept. That hardly changed the gap. DD-RSH-CAM's share of exact exchange falls from 100% at short range to 3% at long range, which is the inverse of the crystal's electronic permittivity, and is half way between at 0.4 Å.", "At each structure's end our DFT code searched for a lower electronic state, with the net spin free. The atoms were held in that search, so it can miss a state that is lower only once they have moved. For the states that count it found none more than 0.03 eV lower.", "With r²SCAN+rVV10, VASP also relaxed the states that are stable or nearly so in a larger supercell, of 117 atoms whose images lie 17.2 Å apart, and corrected them likewise. That changed their energies by −0.09 eV at +1, −0.08 eV at 0 and −0.09 eV at −1. In that cell they and the perfect crystal were last relaxed with four k-points in place of one, which by itself changed their energies by up to 0.02 eV, except that a state with a trapped or a widely spread carrier kept one, and takes that change from a state without it. DD-RSH-CAM wasn't run in that cell, and its energies at those charges are given the same changes. Any other charge takes the change of the nearest one that was repeated.", "As the Fermi level rises through the gap, the defect's charge goes from 0 to −1. (0/−1) is shallow: no deeper state of its hole was found, and a hydrogen-like model with a calculated band mass of 0.23 free-electron masses binds it by under 0.01 eV. No positive state was found to be stable in the gap (though the crossing (+1/−1) lies only 0.12 eV inside the valence band).", "Counting from the valence-band top, the study from r²SCAN+rVV10's energies, in HSE06's gap of 0.6 eV, has (0/−1) shallow, under 0.01 eV from the valence-band top by a hydrogen-like model.", "At a charge of −1, it has 2 Te at 1.99 Å, where Te had 2 Te at 2.84 Å, and lies 0.7 Å off the site.", "At a charge of +1 it can rearrange, but the best such structure that was found misses being stable by 0.24 eV where it comes nearest: it has 2 Te at 1.97 to 2.02 Å, where Te had 2 Te at 2.84 Å (of which 1 Te is now 4.75 Å away), and lies 1.4 Å off the site, and one Te atom has moved 0.8 Å towards the defect's site.", "The defect's own relaxation in DD-RSH-CAM gained 0.04 eV at +1, 0.03 eV at 0 and 0.02 eV at −1.", "A shallow level's depth isn't the hybrid's own, since the model takes the mass and permittivity that the study in r²SCAN used."]}, "run_times": ["HSE06 single point, with a search for lower states, in our DFT code (54 atoms): 863 s on 8 vCPUs (AMD EPYC).", "HSE06 relaxation, with a search for lower states, in our DFT code, 4 runs (54 atoms): 1,136 to 2,950 s each on 8 vCPUs (AMD EPYC, Intel Xeon).", "HSE06 band edges of the host in our DFT code, 2 runs (3 atoms): 22 to 57 s each on 16 vCPUs (AMD EPYC, Intel Xeon).", "HSE06 relaxation of the host's own cell in our DFT code (3 atoms): 12 s on 8 vCPUs (AMD EPYC).", "DD-RSH-CAM single point, with a search for lower states, in our DFT code (54 atoms): 737 s on 8 vCPUs (AMD EPYC).", "DD-RSH-CAM relaxation, with a search for lower states, in our DFT code, 4 runs (54 atoms): 932 to 3,595 s each on 8 vCPUs (AMD EPYC, Intel Xeon).", "DD-RSH-CAM band edges of the host in our DFT code, 2 runs (3 atoms): 33 to 45 s each on 16 vCPUs (AMD EPYC, Intel Xeon).", "DD-RSH-CAM relaxation of the host's own cell in our DFT code (3 atoms): 31 s on 8 vCPUs (Intel Xeon).", "HSE06 single point of a reference in our DFT code, 2 runs (2 to 3 atoms): 8 to 46 s each on 8 vCPUs (AMD EPYC).", "r²SCAN+rVV10 single point, with a search for lower states, in our DFT code, 2 runs (54 atoms): 105 to 124 s each on 8 vCPUs (AMD EPYC, Intel Xeon).", "r²SCAN+rVV10 single point of a reference in our DFT code, 2 runs (2 to 3 atoms): 3 to 7 s each on 8 vCPUs (AMD EPYC)."]}